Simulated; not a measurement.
{"formula": "Na2ZnB6O11", "space_group": "C2/c", "property": "effective masses", "method": {"name": "r²SCAN without spin–orbit coupling or phonons, as the bare bands' conductivity masses, averaged over each edge's carriers at 300 K", "program": "The DFT code and BoltzTraP2 26.3.1", "known_error": "We have no test on bands as narrow as its holes', whose masses depend strongly on the functional, and whose real carriers often hop as small polarons, while in our tests the electrons' masses of 12 semiconductors were 8% off HSE06's."}, "notes": ["A carrier's mass is the harmonic mean over directions.", "The distance to the next band is the least at one k-point, among the states within 0.1 eV of the edge.", "Coordinates of k are in the reciprocal axes of the conventional cell.", "The remaining notes are on the crystal's structure and ground state.", "The gap in r²SCAN is typically 20 to 30% too narrow, by our tests."], "values": {"electron_mass_mₑ": 0.63, "electron_masses_by_direction_mₑ": {"at 16° from a": 0.61, "across that direction": 0.64}, "electron_density_of_states_mass_mₑ": 0.62, "effective_density_of_conduction_states_at_300_K_per_cm3": 1.2e+19, "conduction_bottom_at": "Γ", "distance_to_the_next_conduction_band_eV": 0.88, "hole_mass_mₑ": 9.9, "hole_masses_by_direction_mₑ": {"at 3° from c": 3.9, "at 3° from the normal to the bc plane": 34, "along b": 47}, "hole_density_of_states_mass_mₑ": 18, "effective_density_of_valence_states_at_300_K_per_cm3": 1.9e+21, "valence_top_at": "zone-boundary point k = (0.5, 0.5, −0.5)", "distance_to_the_next_valence_band_eV": 0.0}, "structure": {"cell": {"a": 10.679, "b": 7.397, "c": 11.443, "beta": 111.96}, "sites": [["Na", "8f", 0.1441, 0.0874, 0.0352], ["Zn", "4e", 0, 0.3663, 0.25], ["B", "8f", 0.0931, 0.2981, 0.5118], ["B", "8f", 0.1188, 0.2937, 0.7361], ["B", "8f", 0.2356, 0.476, 0.1517], ["O", "4e", 0, 0.6274, 0.25], ["O", "8f", 0.022, 0.2351, 0.3962], ["O", "8f", 0.084, 0.2078, 0.6131], ["O", "8f", 0.1772, 0.4493, 0.5315], ["O", "8f", 0.1863, 0.1711, 0.8413], ["O", "8f", 0.2095, 0.453, 0.7496]], "relaxed_in": "r²SCAN", "starting_structure": "a calculated one from the Materials Project"}, "ground_state": {"method": "r²SCAN", "program": "dft", "energy_above_hull_meV_per_atom": 8, "magnetic_order": "none"}, "notes_on_the_results": {"notes": ["The remaining notes are on the crystal's structure and ground state.", "The crystal's relaxation began in space group Cc with 40 atoms in the primitive cell, and ended within 0.03 Å of the higher symmetry of space group C2/c."]}, "run_times": {"this_property": ["r²SCAN single point with band energies, 6 runs (40 atoms, 30 k-points): from 10 s (bands at 1 k-point) to 1.9 min (bands at 320 k-points) on 16 vCPUs (AMD EPYC), summing to 7.5 min.", "BoltzTraP2, band interpolation and Boltzmann transport (40 atoms, 8 bands, 549 irreducible k-points): 6 s on 4 vCPUs (AMD EPYC).", "Together these used 2.0 vCPU-hours."]}}